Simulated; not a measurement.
{"formula": "TiRh2Zn", "space_group": "P4/mmm", "property": "optical response and colour of a metal", "method": {"name": "r²SCAN", "program": "dft", "known_error": "In our tests on 21 metals, its reflectance near 633 nm missed the measured one by 4 percentage points in the median, but by 19 to 28 in copper, TiN and AuAl₂, and in an earlier test by 38 in VN."}, "notes": ["The spectrum is that of independent particles, without local fields or spin–orbit coupling. The free electrons' damping isn't calculated, but taken as 0.1 eV. The transitions between bands are smeared by 0.1 eV, and their lifetimes, which would smooth peaks and dips, are left out.", "A reflectance is a flat surface's at normal incidence, and the colour is that of its mirror reflection in daylight. They and ε are means over polarisations. The film is free-standing and has that mean ε, and the sunlight is AM1.5G. The sphere is far smaller than the wavelength, and a value for a range is a mean over photon energy. The dip is the lowest clear local minimum from 390 to 750 nm, and its place is only rough.", "The lowest plasmon is taken as the first energy at which ε₁ rises through zero with an ε₂ under 2, or under 5 if that zero is sharp. The strongest peak of energy loss can lie far higher. Over 8 eV ε₁ often grazes zero, so the plasmon can be many eV wide, and another zero could have counted. Its energy hasn't been tested against measurement."], "structure": {"cell": {"a": 3.073, "c": 5.907}, "sites": [["Ti", "1a", 0, 0, 0], ["Rh", "2h", 0.5, 0.5, 0.248], ["Zn", "1b", 0, 0, 0.5]], "relaxed_in": "r²SCAN", "starting_structure": "a calculated one from the Open Quantum Materials Database"}, "values": {"unscreened_plasma_energy_of_free_electrons_eV": 2.5, "least_unscreened_plasma_energy_over_polarisations_eV": 1.26, "polarisation_of_plasmon_and_onset": "across c", "lowest_plasmon_eV": 12.45, "interband_onset_eV": null, "reflectance_percent": {"450 nm": 49, "550 nm": 50, "633 nm": 54, "650 nm": 54}, "permittivity_at_633_nm": {"ε1": 7.2, "ε2": 25}, "dip_in_reflectance": {"wavelength_nm": 480, "reflectance_percent": 48}, "interband_ε2": {"0.5 eV": 41, "0.75 eV": 34, "1 eV": 31, "1.25 eV": 31, "1.5 eV": 27, "2 eV": 24, "3 eV": 24, "5 eV": 12}, "colour_CIELAB": {"L*": 76, "a*": 3, "b*": 1, "C*": 3}, "sunlight_absorbed_by_an_opaque_piece_percent": 46, "daylight_through_a_10_nm_film_percent": 21, "width_of_hyperbolic_range_eV": 0.0, "absorption_of_a_small_sphere_in_water_um2_per_um3": {"400 to 700 nm": 9.3, "700 to 1350 nm": 3.9}, "mean_interband_ε2_from_800_to_2500_nm": 32}, "ground_state": {"method": "r²SCAN", "program": "dft", "energy_above_hull_meV_per_atom": 41, "magnetic_order": "none"}, "notes_on_the_results": {"notes": ["The free electrons' plasma energy is 2.50 eV (2.9 across c and 1.3 along c). The plasmon is given for light polarised across c, where the crystal conducts best. That polarisation's ε₁ first rises through zero at 0.66 eV, but with an ε₂ of 43 that is too damped to count as a plasmon. The lowest zero that is sharp, or has little loss, is the plasmon at 12.45 eV.", "Up to 8 eV, the mean ε₂ of the transitions between bands has a local peak of 28 at 3.4 eV. For light polarised across c, the ε₂ of the transitions between bands is already over 1 at 0.3 eV, the lowest energy that is looked at, so no onset is given. A clear window, in which it stays under 1 just above the plasmon, is looked for only where the plasmon lies under 5 eV.", "At 633 nm, depending on the polarisation, it reflects 53% across c and 56% along c, a contrast of 3 points.", "The absorption of a small sphere of it in water has no strong, clear peak between 0.5 and 5 eV, but rises to 44 μm² per μm³ by 5 eV. The sphere's plasmon needs ε₁ near −3.5 and a small ε₂.", "From 0.3 eV, the lowest energy that is looked at, to 0.65 eV, ε₁ is negative for one polarisation and positive for another, and that is the widest of several such stretches. But to count as hyperbolic it has to be larger in size than ε₂ in both, and no such range is 0.05 eV wide. Within that stretch it comes nearest at 0.30 eV, where ε is −53 + 108i across c and 29 + 34i along c.", "The remaining notes are on the crystal's structure and ground state.", "The crystal lies 41 meV per atom above another structure of this formula, one from the Materials Project in space group Fm-3m."]}, "run_times": {"this_property": ["r²SCAN single point with independent-particle optics (4 atoms, 980 k-points, 245-point k-mesh for the optics, 64 bands, k·p interpolation between the k-points): 62 s on 4 vCPUs (Intel Xeon)."]}}